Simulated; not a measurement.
{"formula": "K3NaSn3Se8", "space_group": "P4/nbm", "property": "relaxed structure and ground state", "method": {"name": "revPBE", "program": "dft", "in_general": "The crystal is relaxed with density functional theory in a plane-wave PAW code, using revPBE, a GGA functional, with spin. DFT starts from a learned potential's guess (PET-MAD or PET-OMat) where that lies near the starting structure, and from the starting structure too where the guess goes far. A few collinear magnetic orders are tried wherever a moment survives, and the relaxation keeps the starting symmetry unless such an order lowers it. All this is at 0 K, for perfectly ordered crystals, without zero-point energy, spin–orbit coupling, a Hubbard U or long-range dispersion forces."}, "structure": {"origin_choice": 2, "cell": {"a": 8.665, "c": 14.108}, "sites": [["K", "2a", 0.25, 0.25, 0], ["K", "4g", 0.25, 0.25, 0.284], ["Na", "2c", 0.75, 0.25, 0], ["Sn", "2d", 0.75, 0.25, 0.5], ["Sn", "4h", 0.75, 0.25, 0.2466], ["Se", "8m", 0.0765, 0.9235, 0.1496], ["Se", "8m", 0.0926, 0.9074, 0.6227]], "relaxed_in": "revPBE", "starting_structure": "a measured one from the Crystallography Open Database", "before_relaxation": {"space_group": "P4/nbm", "origin_choice": 2, "cell": {"a": 8.121, "c": 13.672}, "sites": [["K", "2a", 0.25, 0.25, 0], ["K", "4g", 0.25, 0.25, 0.2773], ["Na", "2c", 0.75, 0.25, 0], ["Sn", "2d", 0.75, 0.25, 0.5], ["Sn", "4h", 0.75, 0.25, 0.2458], ["Se", "8m", 0.0689, 0.9311, 0.1473], ["Se", "8m", 0.0858, 0.9142, 0.622]]}}, "values": {"volume_Å3_per_atom": 35.31, "density_g_per_cm3": 3.54, "formation_energy_eV_per_atom": -0.759, "band_gap_eV": 1.55, "least_direct_gap_eV": 1.55, "magnetic_order": "none"}, "measured": ["Measured at an unlisted temperature: a = 8.121 Å and c = 13.672 Å (Chen et al., Acta Crystallographica C, 2000; COD 2011406). The relaxed volume is 17.5% larger. In the measured cell, the relaxed fractional coordinates put every atom within 0.10 Å of its measured place. One Sn atom's 4 nearest Se in the measured crystal lie at a mean of 2.54 Å, and in the relaxed one the same atoms lie at a mean of 2.60 Å. Either the calculation or the measurement may be at fault, since published coordinates are often much less sure than the cell."], "notes_on_the_results": {"notes": ["Relaxed K₃NaSn₃Se₈: space group P4/nbm, 30 atoms in the primitive cell, 35.31 Å³ per atom, 3.54 g/cm³", "Neighbours: K1 has 8 Se at 3.84 Å [KSe₈ square antiprism]. K2 has 8 Se (4 at 3.52 and 4 at 3.72 Å). Na has 4 Se at 3.00 Å [NaSe₄ tetrahedron, angles 90 to 120°]. Sn1 and Sn2 have 4 Se at 2.53 to 2.67 Å [SnSe₄ tetrahedron, angles 93 to 116°]. Se1 has 1 Sn at 2.53 Å, 1 Na at 3.00 Å and 4 K (2 at 3.72 and 2 at 3.84 Å). Se2 has 2 Sn at 2.59 and 2.67 Å (86° apart) and 2 K at 3.52 Å. The shortest Na–Sn distance is 3.48 Å and Sn–Sn 3.58 Å.", "Formation energy: −0.759 eV per atom, from bcc K (space group Im-3m), bcc Na (space group Im-3m), grey Sn (space group Fd-3m) and trigonal Se (space group P3_121).", "Magnetism: no moments survive from a start with parallel spins.", "Band gap (revPBE): 1.55 eV, direct, at Γ."]}, "run_times": {"this_calculation": ["The learned potential PET-MAD, first guess at the structure, which DFT may not use (30 atoms): 18 s on 4 vCPUs (AMD EPYC).", "revPBE single point (30 atoms, 18 k-points, spin-polarised): 75 s on 4 vCPUs (Intel Xeon).", "revPBE relaxation, 2 runs (30 atoms): 16 s (36 k-points, 2 steps) and 17 s (18 k-points, 7 steps) on 16 vCPUs.", "revPBE relaxation (30 atoms, 8 k-points, 5 steps): 50 s on 4 vCPUs (Intel Xeon).", "revPBE single point with band energies (30 atoms, 8 k-points, bands at 46 k-points): 29 s on 16 vCPUs (AMD EPYC).", "revPBE single point with band energies (30 atoms, 8 k-points, bands at 5 k-points): 24 s on 4 vCPUs (Intel Xeon).", "Together these used 28 vCPU-minutes."]}}